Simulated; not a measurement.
{"material": "amorphous SiO₂/largely crystalline HfO₂ with an oxide layer of 75% Ag and 25% C", "family": "dipole layers between amorphous silica and largely crystalline hafnia", "design": {"dopant": "C", "codopant": "Ag", "share": 75}, "added_cations_1e14_per_cm2": {"Ag": 5.44, "C": 1.81}, "method": "Learned potentials made this structure. NEP89 quenched the two films, and PET-MAD relaxed them, and then, with every mass set to 25 u, melted the middle of the stack at 5000 K, held it at 3200 K for 4.5 ps, cooled it to 1400 K in 9 ps and then to 100 K, and relaxed it. r²SCAN at 500 eV (PAW, Γ point, dipole correction) then relaxed it for up to 12 steps, towards 0.12 eV/Å. Atoms tagged 0 stayed where the potentials put them, and those tagged 2 moved as one body. The undoped stacks' and crystalline oxides' values were calculated beforehand in the DFT code, with the same PAW files. A threshold shift is the vacuum step of a blank, which is the same stack with a layer of HfO₂, less this stack's. In trials with C alone, no chain of bonds joined the silica to the hafnia in 12 of 16 cells. The shift of such a cell is that of two separate faces with the oxide between them, and not of a bonded gate stack. About half of the carbon was free CO₂.", "check_against_measurements": "This method missed its check: for six elements, differences between mean shifts were 0.32 V off, where 0.25 was allowed and predicting no change gives 0.44. That supports a large change's direction, and not its size. The other quantities are unchecked. No measured shift was compared for Ag. No measured shift was compared for C.", "limits": "There is no silicon channel, gate metal or fixed charge, and the layer was put at the interface by hand. The potentials have no explicit long-range electrostatics. PET-MAD's energies favour large dipoles more than r²SCAN's do, so it probably exaggerates differences between layers. The slab's free faces can set its gap. The melt's height is fixed by an assumed volume for each oxide, which the added thickness mostly repeats.", "note": "This is one small glass. Its step scatters from glass to glass by 0.6 to 1.2 V, depending on the layer, so only the mean of many is a prediction. A state's shares are as the DFT code divides it among the atoms, and another division would give other shares.", "zero_of_the_shifts": "The blank only adds HfO₂ to HfO₂, which should shift nothing, yet its vacuum step lies 0.26 ± 0.05 V from that of the stack with no layer, for an unknown cause. So the zero of these shifts is unsure by about that much, and those from the blank were mostly more negative than the measured ones.", "threshold_shift_of_all_cells_V": {"mean": -0.906, "standard_error": 0.093, "cells": 125, "mean_from_the_stack_with_no_layer": -0.631}, "r2SCAN": {"vacuum_step_hafnia_less_silica_eV": -2.252, "slab_gap_eV": 1.639, "highest_filled_state_shares": {"O": 0.4, "Si": 0.02, "Hf": 0.0, "C": 0.0, "Ag": 0.58}, "lowest_empty_state_shares": {"O": 0.41, "Si": 0.01, "Hf": 0.09, "C": 0.01, "Ag": 0.48}, "threshold_shift_V": 0.883, "largest_force_left_eV_per_angstrom": 0.772, "dopants": {"Ag": {"effective_coordination_number": 2.93, "oxygen_bond_angstrom": 2.271, "share_of_its_oxygens_on_Si": 0.36, "share_of_its_oxygens_on_Hf": 0.64}, "C": {"effective_coordination_number": 2.49, "oxygen_bond_angstrom": 1.226, "share_of_its_oxygens_on_Si": 0.0, "share_of_its_oxygens_on_Hf": 0.6}}, "Si_O_Si_bridges": 45, "oxygens_on_one_Si": 6, "O_O_bonds": 0}, "structure_from_the_learned_potentials": {"cell_angstrom": [10.5, 10.5, 29.0], "elements": "O O Si O O O O Si Si O O Si O O O Si O O Si Si Si O O Si O O O Si O O Si Si O O O O O Si Si O O O Si Si O O Si O O Si O O O O O O O O O Si O Si Si O O O O Si Si O O Si Hf O O O Hf Hf O O O Hf O Hf O Hf Hf O O Hf Hf O O O O Hf O O O O Hf Hf O Hf Hf O O O O O O O O O Hf Hf Hf Hf O O O O O Hf O O Hf O O O O Hf O O O Hf Hf O O O Hf O O O C Ag Ag O O O Ag Ag O C O Ag Ag O O", "tags": "100010111010110001101101111100110011101101010001000101011110010100001000112212121111212222222122211212122112112211121222122111111112122211221221111111111111111", "positions_angstrom": [[8.634, 1.862, 10.928], [0.514, 7.755, 8.06], [7.578, 5.099, 6.099], [5.448, 2.96, 7.453], [10.495, 0.078, 11.34], [6.96, 9.418, 5.881], [9.355, 6.814, 12.344], [8.26, 3.057, 11.958], [3.484, 0.05, 9.358], [1.35, 4.02, 5.514], [2.148, 9.971, 13.051], [0.034, 3.964, 6.499], [0.654, 2.347, 10.054], [6.24, 7.391, 12.342], [3.249, 5.728, 5.744], [6.077, 6.374, 8.352], [7.47, 6.648, 5.525], [9.941, 6.147, 9.88], [10.004, 1.283, 10.226], [3.808, 7.034, 6.509], [5.369, 2.915, 11.038], [6.74, 3.568, 11.603], [5.039, 7.69, 5.68], [0.47, 10.342, 12.884], [1.123, 5.538, 11.828], [6.89, 9.615, 10.903], [5.784, 1.41, 10.53], [5.063, 7.08, 11.27], [6.71, 7.757, 7.785], [0.316, 5.029, 7.69], [6.166, 0.031, 9.756], [2.828, 9.232, 11.739], [4.504, 6.445, 7.883], [2.979, 3.756, 7.586], [0.152, 1.041, 13.902], [2.929, 0.096, 10.871], [9.263, 4.303, 11.696], [4.164, 3.02, 8.41], [10.015, 5.672, 11.433], [0.027, 8.906, 13.51], [4.05, 3.232, 5.262], [2.017, 6.11, 9.437], [5.555, 2.891, 5.846], [9.249, 7.943, 13.471], [9.461, 0.794, 8.693], [3.743, 1.508, 8.818], [9.966, 0.881, 7.163], [4.832, 9.689, 9.355], [0.534, 10.145, 6.85], [2.902, 4.169, 5.994], [2.411, 9.718, 8.59], [5.904, 6.544, 9.97], [6.595, 4.036, 5.334], [4.204, 2.9, 12.168], [0.008, 2.388, 6.886], [5.745, 9.861, 13.488], [4.288, 8.535, 11.588], [3.771, 6.084, 11.462], [1.873, 7.994, 11.292], [0.559, 6.25, 8.701], [9.084, 4.483, 5.933], [6.632, 9.007, 12.43], [1.488, 8.949, 7.504], [4.706, 3.729, 9.767], [8.576, 0.774, 6.353], [6.12, 1.372, 5.671], [6.996, 5.216, 7.634], [7.029, 0.372, 6.607], [2.234, 6.413, 11.015], [2.605, 8.134, 6.618], [6.599, 0.377, 8.232], [6.583, 7.89, 6.161], [1.631, 2.126, 18.096], [0.12, 6.485, 17.624], [6.514, 5.489, 23.73], [1.595, 0.241, 21.924], [4.332, 3.776, 19.616], [2.706, 8.988, 22.206], [9.702, 4.291, 15.543], [9.372, 3.74, 21.726], [8.319, 7.381, 17.845], [1.617, 5.378, 18.512], [7.048, 5.325, 16.567], [9.412, 3.891, 19.662], [4.072, 1.991, 23.694], [9.13, 5.981, 16.356], [0.12, 0.238, 23.311], [4.125, 0.242, 21.73], [9.321, 1.991, 23.686], [2.709, 1.991, 22.215], [7.956, 5.489, 22.202], [9.319, 5.494, 23.682], [6.516, 8.984, 23.731], [2.965, 2.006, 20.063], [1.263, 1.989, 23.738], [5.371, 0.236, 23.315], [4.123, 3.738, 21.731], [8.082, 3.896, 17.924], [5.484, 7.935, 18.326], [6.842, 3.737, 21.923], [4.186, 7.1, 19.558], [5.369, 7.236, 23.309], [8.269, 5.492, 20.072], [5.37, 3.737, 23.316], [7.958, 1.988, 22.208], [0.335, 3.79, 18.233], [5.347, 5.426, 19.444], [1.592, 3.739, 21.925], [0.272, 5.564, 20.02], [3.406, 9.045, 20.038], [9.37, 7.238, 21.719], [6.842, 0.238, 21.921], [0.369, 1.557, 19.507], [5.867, 0.073, 18.263], [7.112, 1.711, 18.195], [0.117, 3.739, 23.314], [7.151, 8.917, 18.33], [2.706, 5.491, 22.208], [1.262, 5.492, 23.732], [9.374, 0.243, 21.723], [2.928, 6.86, 17.954], [4.12, 7.236, 21.724], [6.515, 1.985, 23.735], [4.151, 0.407, 19.483], [8.257, 2.055, 19.926], [0.594, 1.725, 16.471], [9.673, 0.064, 19.687], [2.945, 3.79, 18.046], [3.632, 5.253, 14.734], [2.889, 5.434, 20.135], [2.951, 0.537, 17.861], [0.117, 7.238, 23.306], [8.063, 8.864, 20.089], [1.589, 7.239, 21.914], [4.072, 8.987, 23.681], [7.956, 8.988, 22.2], [9.538, 2.343, 15.162], [2.455, 3.271, 14.483], [6.84, 7.238, 21.913], [1.264, 8.986, 23.731], [9.552, 7.134, 19.535], [9.321, 8.99, 23.676], [4.071, 5.492, 23.686], [8.399, 2.618, 13.502], [7.004, 4.265, 17.269], [2.044, 0.28, 15.419], [4.569, 1.059, 13.139], [9.062, 7.235, 14.915], [8.066, 8.981, 13.171], [8.441, 0.072, 18.115], [2.255, 2.747, 11.276], [4.796, 6.119, 16.743], [0.15, 8.867, 19.44], [3.05, 4.255, 14.584], [6.0, 3.5, 17.325], [6.904, 0.55, 14.84], [1.914, 8.972, 17.914], [7.923, 1.787, 16.24], [5.499, 2.141, 19.511]]}, "structure_after_r2SCAN": {"cell_angstrom": [10.5, 10.5, 29.0], "elements": "O O Si O O O O Si Si O O Si O O O Si O O Si Si Si O O Si O O O Si O O Si Si O O O O O Si Si O O O Si Si O O Si O O Si O O O O O O O O O Si O Si Si O O O O Si Si O O Si Hf O O O Hf Hf O O O Hf O Hf O Hf Hf O O Hf Hf O O O O Hf O O O O Hf Hf O Hf Hf O O O O O O O O O Hf Hf Hf Hf O O O O O Hf O O Hf O O O O Hf O O O Hf Hf O O O Hf O O O C Ag Ag O O O Ag Ag O C O Ag Ag O O", "tags": "100010111010110001101101111100110011101101010001000101011110010100001000112212121111212222222122211212122112112211121222122111111112122211221221111111111111111", "positions_angstrom": [[8.722, 1.856, 10.923], [0.514, 7.755, 8.06], [7.578, 5.099, 6.099], [5.448, 2.96, 7.453], [10.536, -0.042, 11.189], [6.96, 9.418, 5.881], [9.424, 6.906, 12.24], [8.298, 3.042, 11.932], [3.502, 0.045, 9.333], [1.35, 4.02, 5.514], [2.168, 9.844, 12.973], [0.034, 3.964, 6.499], [0.73, 2.293, 10.036], [6.231, 7.307, 12.361], [3.249, 5.728, 5.744], [6.077, 6.374, 8.352], [7.47, 6.648, 5.525], [9.943, 6.106, 9.866], [10.06, 1.254, 10.188], [3.808, 7.034, 6.509], [5.41, 2.892, 11.022], [6.793, 3.555, 11.535], [5.039, 7.69, 5.68], [0.532, 10.321, 12.731], [1.141, 5.517, 11.813], [6.87, 9.564, 10.909], [5.808, 1.374, 10.537], [5.074, 7.002, 11.262], [6.71, 7.757, 7.785], [0.316, 5.029, 7.69], [6.174, -0.003, 9.749], [2.87, 9.166, 11.657], [4.504, 6.445, 7.883], [2.979, 3.756, 7.586], [0.315, 1.172, 13.546], [2.992, 0.065, 10.86], [9.274, 4.326, 11.765], [4.164, 3.02, 8.41], [10.04, 5.672, 11.424], [-0.027, 9.023, 13.528], [4.05, 3.232, 5.262], [2.027, 6.069, 9.403], [5.555, 2.891, 5.846], [9.28, 7.964, 13.423], [9.461, 0.794, 8.693], [3.743, 1.508, 8.818], [9.966, 0.881, 7.163], [4.84, 9.67, 9.321], [0.534, 10.145, 6.85], [2.902, 4.169, 5.994], [2.411, 9.718, 8.59], [5.925, 6.503, 9.968], [6.595, 4.036, 5.334], [4.296, 2.864, 12.202], [0.008, 2.388, 6.886], [5.698, 9.756, 13.492], [4.326, 8.47, 11.537], [3.778, 6.018, 11.45], [1.905, 7.944, 11.21], [0.559, 6.25, 8.701], [9.084, 4.483, 5.933], [6.601, 8.93, 12.42], [1.488, 8.949, 7.504], [4.718, 3.707, 9.774], [8.576, 0.774, 6.353], [6.12, 1.372, 5.671], [6.996, 5.216, 7.634], [7.029, 0.372, 6.607], [2.253, 6.356, 10.976], [2.605, 8.134, 6.618], [6.599, 0.377, 8.232], [6.583, 7.89, 6.161], [1.888, 1.837, 17.769], [0.259, 6.171, 17.402], [6.717, 5.216, 23.458], [1.798, -0.032, 21.652], [4.536, 3.514, 19.33], [2.909, 8.715, 21.934], [10.035, 4.167, 15.252], [9.575, 3.467, 21.453], [8.441, 7.06, 17.612], [1.796, 5.079, 18.244], [7.183, 5.05, 16.133], [9.572, 3.674, 19.393], [4.275, 1.718, 23.422], [9.279, 5.746, 16.108], [0.323, -0.035, 23.039], [4.328, -0.031, 21.458], [9.524, 1.718, 23.413], [2.912, 1.718, 21.942], [8.159, 5.216, 21.93], [9.522, 5.221, 23.409], [6.719, 8.711, 23.458], [3.179, 1.751, 19.793], [1.466, 1.716, 23.466], [5.574, -0.037, 23.043], [4.326, 3.465, 21.458], [8.411, 3.924, 17.563], [5.616, 7.723, 18.067], [7.045, 3.464, 21.651], [4.329, 6.836, 19.273], [5.572, 6.963, 23.036], [8.42, 5.243, 19.835], [5.573, 3.464, 23.044], [8.161, 1.715, 21.936], [0.559, 3.428, 18.082], [5.51, 5.189, 19.166], [1.796, 3.466, 21.652], [0.442, 5.291, 19.764], [3.56, 8.785, 19.777], [9.573, 6.965, 21.447], [7.045, -0.035, 21.648], [0.707, 1.013, 19.098], [6.067, -0.194, 18.022], [7.303, 1.415, 17.942], [0.32, 3.466, 23.041], [7.334, 8.63, 18.051], [2.909, 5.218, 21.936], [1.465, 5.219, 23.46], [9.577, -0.03, 21.451], [3.073, 6.584, 17.686], [4.323, 6.964, 21.452], [6.718, 1.712, 23.462], [4.347, 0.14, 19.209], [8.508, 1.804, 19.608], [0.895, 1.537, 16.116], [9.86, -0.261, 19.399], [3.166, 3.531, 17.76], [4.388, 5.04, 14.322], [3.059, 5.152, 19.863], [3.234, 0.28, 17.558], [0.32, 6.966, 23.033], [8.22, 8.579, 19.819], [1.792, 6.966, 21.641], [4.275, 8.714, 23.408], [8.159, 8.715, 21.928], [9.774, 2.243, 14.938], [2.742, 3.397, 14.513], [7.043, 6.965, 21.641], [1.467, 8.713, 23.458], [9.724, 6.852, 19.261], [9.524, 8.717, 23.404], [4.274, 5.219, 23.414], [8.385, 2.54, 13.461], [7.251, 4.082, 16.965], [2.535, 0.398, 15.004], [4.702, 1.029, 13.111], [9.18, 7.159, 14.815], [8.022, 8.929, 13.19], [8.62, -0.249, 17.829], [2.284, 2.716, 11.338], [5.072, 6.148, 16.377], [0.331, 8.545, 19.179], [3.581, 4.195, 14.375], [6.313, 3.257, 17.174], [7.042, 0.524, 14.669], [2.101, 8.734, 17.603], [8.216, 1.638, 16.096], [5.703, 1.871, 19.269]]}, "run_times": ["melt and quench of 2 cells with the learned potential PET-MAD, 64 runs (159 atoms): 2,135 to 7,452 s each on 4 vCPUs (AMD EPYC, Intel Xeon).", "r²SCAN relaxation, 126 runs (159 atoms): 114 to 886 s each on 16 vCPUs (AMD EPYC, Intel Xeon).", "HSE06 single point, 4 runs (159 atoms): 567 to 666 s each on 16 vCPUs (AMD EPYC, Intel Xeon)."]}